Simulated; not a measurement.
{"formula": "Na2InSbCl6", "space_group": "R3", "property": "Mössbauer parameters", "of": {"nucleus": "121Sb"}, "method": {"name": "r²SCAN+rVV10", "program": "dft", "known_error": "In our tests its isomer shifts missed 16 measured ones by 0.5 mm/s on average, and its quadrupole couplings missed 83 measured ones of various elements, three of them Sb's, by 10% in the median."}, "notes": ["The parameters are for atoms at rest. Velocities are for the γ ray of 37.13 keV. The coupling is eQVzz, for the ground level's tabulated quadrupole moment Q of −543 mb (Stone, IAEA, INDC(NDS)-0833, 2021).", "The isomer shift is against InSb, from the density at the nucleus by a straight line that is fitted to the measured shifts of 16 sites. In our tests that line put InSb itself at +0.47 mm/s, and not at zero. How well it ranks similar crystals hasn't been tested.", "Spin–orbit coupling is left out, which can move the gradients at and beside In and Sb. In our tests it moved some heavy elements' by next to nothing, and Bi's in Bi₂Se₃ by over half.", "The remaining notes are on the crystal's structure and ground state.", "The gap of a halide in r²SCAN+rVV10 is typically 25 to 35% too narrow, by our tests.", "With spin–orbit coupling a gap in r²SCAN+rVV10 is usually too narrow, so it needn't be nearer the real one than the gap without."], "structure": {"cell": {"a": 7.15, "c": 18.832}, "sites": [["Na", "3a", 0, 0, 0], ["Na", "3a", 0, 0, 0.479], ["In", "3a", 0, 0, 0.1973], ["Sb", "3a", 0, 0, 0.678], ["Cl", "9b", 0.0157, 0.3459, 0.7506], ["Cl", "9b", 0.03, 0.6073, 0.257]], "relaxed_in": "r²SCAN+rVV10", "starting_structure": "a calculated one from the Alexandria database"}, "values": {"sites": {"Sb": {"isomer_shift_mm_per_s": -10.08, "quadrupole_coupling_mm_per_s": 1.71, "Vzz_1e21_V_per_m2": -3.89, "asymmetry": 0, "Vzz_axis": "along c"}}}, "ground_state": {"method": "r²SCAN+rVV10", "program": "dft", "energy_above_hull_meV_per_atom": 134, "magnetic_order": "none"}, "notes_on_the_results": {"notes": ["By Löwdin's projections, Sb's valence shell holds 1.94 s and 1.93 p electrons, of which the p orbital along the axis of Vzz holds 0.66 electrons, and the two across it 0.63 each on average. These counts move charge from anions to cations, so they compare only between sites with like neighbours, and to about 0.03 electron. In our tests an imbalance of under 0.2 electron followed the gradient poorly. In a few test crystals an s electron was worth about −19 mm/s of shift, and a p electron +1."]}, "run_times": {"this_property": ["r²SCAN+rVV10 single point with electric field gradients (10 atoms, 162 k-points): 20 s on 4 vCPUs (AMD EPYC).", "r²SCAN+rVV10 single point (10 atoms, 162 k-points): 23 s on 4 vCPUs (AMD EPYC).", "Together these used 2.9 vCPU-minutes."]}}